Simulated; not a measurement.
{"formula": "InGeSe", "space_group": "R-3m", "property": "point defect", "of": {"defect": "Ge vacancy"}, "method": {"name": "DD-RSH-CAM supercell at one k-point, with the atoms held where r²SCAN+rVV10 left them after a search in PBEsol, and corrected for its size", "program": "VASP 6.6.1, with our DFT code for the band gap and the permittivities, our DFT code for the step to the valence-band top, and pydefect 0.10.1 for the correction", "known_error": "This sort of defect wasn't checked systematically, but donors' levels deeper than 0.1 eV were 0.4 eV from measured ones on average, and anion vacancies' 0.2 eV. Any check of this hybrid's levels against measurement, here or in the notes, used r²SCAN's step from the supercell's highest filled level to the valence-band top. None was repeated with the hybrid's own step, which is used here. That step is calculated in our DFT code, and is taken to be the same in VASP."}, "notes": ["Those differ slightly, which adds to the error of any difference between the runs, and can by itself fail a check.", "Only the nearest neighbours are listed, so longer bonds may be left out."], "caution": "Some of these results are doubtful; see the notes after them.", "values": {"host_band_gap_eV": 0.94, "stable_charges": [0, -1, -2], "transition_levels": [{"charges": "0/-1", "above_valence_band_eV": 0.27, "below_conduction_band_eV": 0.67}, {"charges": "-1/-2", "above_valence_band_eV": 0.53, "below_conduction_band_eV": 0.41}]}, "structure": {"cell": {"a": 4.016, "c": 35.146}, "sites": [["In", "6c", 0, 0, 0.2529], ["Ge", "6c", 0, 0, 0.1784], ["Se", "6c", 0, 0, 0.3779]], "relaxed_in": "r²SCAN+rVV10", "starting_structure": "a calculated one from the Alexandria database"}, "ground_state": {"method": "r²SCAN+rVV10", "program": "our DFT code", "energy_above_hull_meV_per_atom": 6, "magnetic_order": "none"}, "notes_on_the_results": {"notes": ["Charges from +2 to −4 were calculated, in a supercell of 48 atoms whose images lie 10.6 Å apart. There, at one mean-value k-point, away from Γ, VASP relaxed 22 defect structures with PBEsol, and then, with r²SCAN+rVV10, the best at each charge that the defect held. A relaxation stops, often at its first step in the second functional, once it is predicted to gain under 4 meV more in the first or 8 meV in the second, and that gain is counted. One that runs out of steps may have up to 50 meV left. The size correction (after Kumagai and Oba) uses a static permittivity of 8.6 to 12.0 by axis, from our DFT code's perturbation theory with r²SCAN. That functional gives this crystal a direct gap of only 0.43 eV, so the permittivity is a rough one, from a coarse k-mesh that avoids the points of high symmetry.", "VASP then ran DD-RSH-CAM on three of the defect's structures and on the perfect cell, with the atoms held. Those are the states that were stable in r²SCAN or might become so, and the hybrid hasn't tested any other charge. The valence-band top is the perfect cell's highest level, moved by DD-RSH-CAM's own step from its k-point to the true top, and the gap of 0.9 eV is DD-RSH-CAM's by our DFT code. The step from the perfect cell's highest filled level to the valence-band top is 0.58 eV, by two DD-RSH-CAM runs in our DFT code on r²SCAN+rVV10's structures: the perfect supercell at its one k-point, and the crystal's own cell on a k-mesh. Having only one k-point shifts that level, usually downwards through the exact exchange, and counting the step from it cancels that error. DD-RSH-CAM's share of exact exchange falls from 100% at short range to 10% at long range, which is the inverse of the crystal's electronic permittivity, and is half way between at 0.4 Å.", "As the Fermi level rises through the gap, the defect's charge goes from 0 to −1, then −2. (0/−1) lies 0.27 eV above the valence-band top and 0.67 eV below the conduction-band bottom. (−1/−2) lies 0.53 eV above the valence-band top and 0.41 eV below the conduction-band bottom. No positive state was found to be stable in the gap.", "Counting from the valence-band top, the study from r²SCAN+rVV10's energies, in HSE06's gap of 0.7 eV, has (0/−1) at 0.17 eV; (−1/−2) at 0.47 eV. That puts (0/−1) 0.58 eV and (−1/−2) 0.28 eV below HSE06's conduction-band bottom. Not all of that study's levels are settled.", "At a charge of 0, one In atom nearby moves 1.2 Å towards the site, and then has 3 Se at 2.75 to 2.90 Å and 2 Ge at 2.84 to 2.92 Å. At a charge of −1, with one unpaired electron and 45% of the atoms' spin on two Ge, one In atom nearby moves 1.4 Å towards the site, and then has 3 Ge at 2.82 to 2.98 Å and 3 Se at 2.85 to 2.95 Å. At a charge of −2, one In atom nearby moves 1.5 Å towards the site, and then has 3 Ge at 2.76 to 2.81 Å and 3 Se at 2.90 to 2.99 Å.", "The remaining notes are on the crystal's structure and ground state.", "In r²SCAN+rVV10, a gap as narrow as this crystal's is often half the real one, or less."]}, "run_times": {"this_property": ["Our DFT code, r²SCAN DFPT permittivity and Born charges with their ground state (6 atoms, 338 k-points, further k-points of its own for the field's response): 2.2 min on 4 vCPUs (AMD EPYC 9R45).", "Our DFT code, RPA@r²SCAN dielectric matrix at one q-point with its ground state (6 atoms, 4 k-points, 683 empty bands, 150 eV screening cutoff): 7 s on 16 vCPUs (Intel Xeon).", "Our DFT code, DD-RSH-CAM single point (6 atoms, 98 k-points): 29 s on 16 vCPUs (Intel Xeon).", "Our DFT code, r²SCAN single point, 2 runs (6 atoms): 4 s (100 k-points) and 13 s (338 k-points) on 4 vCPUs.", "Our DFT code, r²SCAN single point with band energies, 3 runs (6 atoms): from 6 s (98 k-points, bands at 4 k-points) to 8 s (169 k-points, bands at 88 k-points) on 4 vCPUs, summing to 21 s.", "Our DFT code, HSE06 single point (6 atoms, 98 k-points): 21 s on 16 vCPUs (AMD EPYC).", "Our DFT code, r²SCAN DFPT permittivity and Born charges with their ground state (6 atoms, 64 k-points): 5.1 min on 4 vCPUs (AMD EPYC).", "Our DFT code, r²SCAN DFPT Γ-point phonons with their ground state (6 atoms, 64 k-points): 9.5 min on 4 vCPUs (AMD EPYC).", "pydefect, finite-size charge corrections, 26 runs: 2 to 3 s each on 4 vCPUs, summing to 61 s.", "Our DFT code, DD-RSH-CAM single point of the perfect supercell for the step to the valence-band top (48 atoms, 1 k-point): 62 s on 16 vCPUs (Intel Xeon).", "Our DFT code, DD-RSH-CAM single point with band edges for the step to the valence-band top (6 atoms, 147 k-points): 54 s on 16 vCPUs (Intel Xeon).", "Its runs, timed or not, include those on the perfect crystal, and the semilocal search for the defect's structures."]}}